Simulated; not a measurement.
{"formula": "LaCuOS", "space_group": "P4/nmm", "property": "point defect", "of": {"defect": "S on O's site"}, "method": {"name": "DD-RSH-CAM supercell at one k-point, with the atoms held where r²SCAN left them after a search in PBEsol, and corrected for its size", "program": "VASP 6.6.1, with our DFT code for the band gap and the permittivities, and pydefect 0.10.1 for the correction"}, "notes": ["Charges from +2 to −2 were calculated, in a supercell of 64 atoms whose images lie 11.3 Å apart. There, at one mean-value k-point, away from Γ, VASP relaxed 16 defect structures with PBEsol, and then, with r²SCAN, the best at each charge that the defect held. A relaxation stops, often at its first step in the second functional, once it is predicted to gain under 4 meV more in the first or 8 meV in the second, and that gain is counted. One that runs out of steps may have up to 50 meV left. The size correction (after Kumagai and Oba) uses a static permittivity of 17 to 23 by axis.", "An electron that might trap itself beside it wasn't sought. Only the nearest neighbours are listed, so longer bonds may be left out.", "The remaining notes are on the crystal's structure and ground state.", "r²SCAN puts Cu's and Ag's filled d levels too high, so such a compound's gap is typically 0.6 to 1.1 eV too narrow, and can close."], "caution": "Some of these results are doubtful; see the notes after them.", "values": {"host_band_gap_eV": 3.54, "stable_charges": null, "transition_levels": [{"charges": "+2/0", "above_valence_band_eV": null, "below_conduction_band_eV": null}]}, "structure": {"origin_choice": 2, "cell": {"a": 3.98, "c": 8.536}, "sites": [["La", "2c", 0.25, 0.25, 0.3515], ["Cu", "2a", 0.75, 0.25, 0], ["O", "2b", 0.75, 0.25, 0.5], ["S", "2c", 0.25, 0.25, 0.8419]], "relaxed_in": "r²SCAN", "starting_structure": "a measured one from the Crystallography Open Database"}, "ground_state": {"method": "r²SCAN", "program": "our DFT code", "energy_above_hull_meV_per_atom": 0, "magnetic_order": "none"}, "notes_on_the_results": {"notes": ["VASP then ran DD-RSH-CAM on two of the defect's structures and on the perfect cell, with the atoms held. Those are the states that were stable in r²SCAN or might become so, and the hybrid hasn't tested any other charge. The valence-band top is the perfect cell's highest level, moved by r²SCAN's step from its k-point to the true top, and the gap of 3.5 eV is DD-RSH-CAM's by our DFT code. DD-RSH-CAM's share of exact exchange falls from 100% at short range to 15% at long range, which is the inverse of the crystal's electronic permittivity, and is half way between at 0.3 Å. In our tests DD-RSH-CAM gives Cu₂O its measured gap, but makes those of CuCl, CuBr and CuI 0.5 to 0.8 eV too wide.", "As the Fermi level rises through the gap, the defect's charge seems to go from +2 to 0. (+2/0) isn't settled: at a charge of +1, its electron might trap itself in so polar a crystal, and no distortion that would trap it was calculated. Whatever that state's energy, the charges +2 and 0 cross 0.37 eV above the valence-band top and 3.17 eV below the conduction-band bottom. The charge of 0 may not be stable at all, since the state at a charge of +1 may lie lower. No negative state was found to be stable in the gap.", "Counting from the valence-band top, the study from r²SCAN's energies, in HSE06's gap of 2.9 eV, has no level in the gap.", "At a charge of 0, it has 4 La at 2.61 Å and 4 O at 2.88 Å, where O had 4 La at 2.36 Å and 4 O at 2.81 Å. At a charge of +2, it has 3 O at 1.69 to 2.93 Å, where O had 4 La at 2.36 Å and 4 O at 2.81 Å (of which 4 La are now 2.63 to 2.85 Å away and 1 O is now 3.22 Å away), and lies 0.6 Å off the site.", "At a charge of +2, DD-RSH-CAM leaves a force of 0.9 eV/Å, net of any in the perfect cell, on an atom, so that state might gain up to some tenths of an eV by relaxing.", "Much of the conduction-band bottom lies on La, whose 4f levels r²SCAN misplaces, so the defect's levels are less sure than usual."], "on_the_method": {"known_error": "This sort of defect wasn't checked systematically, but donors' levels deeper than 0.1 eV were 0.4 eV from measured ones on average, and anion vacancies' 0.2 eV."}}, "run_times": {"this_property": ["Our DFT code, r²SCAN DFPT permittivity and Born charges with their ground state (8 atoms, 100 k-points, further k-points of its own for the field's response): 58 s on 4 vCPUs (Intel Xeon).", "Our DFT code, RPA@r²SCAN dielectric matrix at one q-point with its ground state (8 atoms, 4 k-points, 1,213 empty bands, 150 eV screening cutoff): 17 s on 16 vCPUs (Intel Xeon).", "Our DFT code, DD-RSH-CAM single point (8 atoms, 64 k-points): 32 s on 16 vCPUs (Intel Xeon).", "Our DFT code, r²SCAN single point (8 atoms, 64 k-points): 6 s on 4 vCPUs (AMD EPYC).", "Our DFT code, HSE06 single point (8 atoms, 64 k-points): 16 s on 16 vCPUs (AMD EPYC).", "Our DFT code, r²SCAN single point with band energies (8 atoms, 128 k-points, bands at 4 k-points): 6 s on 4 vCPUs (AMD EPYC).", "Our DFT code, r²SCAN DFPT Γ-point phonons, permittivity and Born charges with their ground state (8 atoms, 100 k-points, further k-points of its own for the field's response): 33 s on 16 vCPUs (AMD EPYC).", "pydefect, finite-size charge corrections, 15 runs: 2 to 4 s each on 4 vCPUs, summing to 37 s.", "Its runs, timed or not, include those on the perfect crystal, and the semilocal search for the defect's structures."]}}